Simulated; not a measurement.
{"formula": "Ga2TiO5", "space_group": "C2/c", "property": "Seebeck coefficient against doping and temperature", "of": {"carriers": "holes"}, "method": {"name": "Boltzmann equation at a constant relaxation time, on HSE06's bands with spin–orbit coupling, as our own script fitted them to its levels and r²SCAN's", "program": "The DFT code and BoltzTraP2 26.3.1", "known_error": "In our only tests with gaps over 1 eV in r²SCAN, on three oxides and TiCoSb, whose gaps reach 2.2 eV, it fell short of all 14 measured coefficients, typically by a third."}, "notes": ["BoltzTraP2 interpolated the bands from 406 k-points that symmetry leaves distinct, and misses further points near the edges by about 1 meV.", "Each mass is that of one parabolic band with as many holes and the same conductivity or Seebeck coefficient.", "The values without an axis are for grains of all orientations side by side. In so low a symmetry the axes are the conductivity's principal ones, which are found anew at each doping and temperature.", "While one sign of carrier conducts, the coefficient depends on how the relaxation time changes with energy, and not on its length. The second set of values has scattering in proportion to the density of states, which in doped crystals missed measurements by more, nearly always falling short, and sometimes had the wrong sign.", "Doping only moves the Fermi level in the static crystal's bands, which is crude at 10²¹ per cm³. Phonon drag and polarons are left out, and whether the crystal can be so doped or so heated isn't calculated.", "The remaining notes are on the crystal's structure and ground state.", "The gap in r²SCAN is typically 20 to 30% too narrow, by our tests."], "caution": "Some of these results are doubtful; see the notes after them.", "values": {"net_doping_per_cm3": [1e+18, 1e+19, 1e+20, 1e+21], "seebeck_coefficient_microvolt_per_K": {"300 K": [685, 488, 296, 135], "600 K": [788, 590, 392, 203], "900 K": [833, 635, 437, 242]}, "seebeck_coefficient_with_scattering_by_density_of_states_microvolt_per_K": {"300 K": [585, 388, 199, 66], "600 K": [712, 513, 318, 143], "900 K": [774, 576, 379, 190]}, "seebeck_coefficient_by_axis_microvolt_per_K": {"best conducting": {"300 K": [669, 472, 280, 123], "600 K": [775, 577, 380, 192], "900 K": [824, 625, 428, 233]}, "second": {"300 K": [740, 542, 344, 164], "600 K": [814, 615, 417, 220], "900 K": [843, 644, 446, 247]}, "third": {"300 K": [673, 475, 283, 122], "600 K": [784, 586, 389, 204], "900 K": [850, 651, 454, 263]}}, "conductivity_over_relaxation_time_1e18_per_ohm_m_s": {"300 K": [0.016, 0.16, 1.5, 12], "600 K": [0.011, 0.11, 1.1, 10], "900 K": [0.0086, 0.086, 0.86, 8.1]}, "conductivity_over_relaxation_time_by_axis_1e18_per_ohm_m_s": {"best conducting": {"300 K": [0.03, 0.3, 2.9, 21], "600 K": [0.019, 0.19, 1.9, 16], "900 K": [0.014, 0.14, 1.4, 13]}, "second": {"300 K": [0.01, 0.1, 1.1, 11], "600 K": [0.01, 0.1, 1.0, 9.8], "900 K": [0.0085, 0.085, 0.84, 8.2]}, "third": {"300 K": [0.0066, 0.065, 0.63, 4.7], "600 K": [0.0042, 0.042, 0.42, 3.7], "900 K": [0.0034, 0.034, 0.34, 3.2]}}, "fermi_level_below_the_valence_band_top_eV": {"300 K": [-0.14, -0.08, -0.01, 0.06], "600 K": [-0.35, -0.23, -0.11, 0.02], "900 K": [-0.58, -0.4, -0.22, -0.03]}, "conductivity_mass_in_electron_masses": {"300 K": [1.8, 1.8, 1.9, 2.3], "600 K": [2.6, 2.6, 2.6, 2.8], "900 K": [3.3, 3.3, 3.3, 3.5]}, "seebeck_mass_in_electron_masses": {"300 K": [4.4, 4.4, 4.6, 5.3], "600 K": [4.9, 4.9, 4.9, 4.9], "900 K": [4.6, 4.6, 4.6, 4.6]}, "highest_power_factor_over_relaxation_time_1e10_W_per_m_K2_s": {"300 K": 22, "600 K": 41, "900 K": 47}, "doping_at_that_power_factor_per_cm3": {"300 K": 1e+21, "600 K": 1e+21, "900 K": 1e+21}, "seebeck_coefficient_at_that_power_factor_microvolt_per_K": {"300 K": 137, "600 K": 203, "900 K": 242}, "gap_of_these_bands_eV": 4.06}, "structure": {"cell": {"a": 9.965, "b": 4.98, "c": 6.964, "beta": 110.38}, "sites": [["Ga", "8f", 0.1367, 0.4977, 0.2265], ["Ti", "4a", 0, 0, 0], ["O", "4e", 0, 0.8021, 0.25], ["O", "8f", 0.0855, 0.3348, 0.4497], ["O", "8f", 0.185, 0.1546, 0.1494]], "relaxed_in": "r²SCAN", "starting_structure": "a calculated one from the Alexandria database"}, "ground_state": {"method": "r²SCAN", "program": "dft", "energy_above_hull_meV_per_atom": 64, "magnetic_order": "none"}, "notes_on_the_results": {"notes": ["The bands are r²SCAN's, corrected by a fit to HSE06's own levels at 42 k-points. Near the edges the fit misses a point that is left out of it by about 8 meV, on average.", "The bands have a gap of 4.06 eV, against a gap of 2.82 eV in r²SCAN with spin–orbit coupling.", "Within 0.3 eV of their top, the valence bands have maxima at Γ (one valley), at a point near k = (0.86, 0, −0.35) (2 valleys, 0.02 eV lower), at Γ (one valley, 0.27 eV lower) and at the zone-boundary point k = (0.5, 0.5, 0) (2 valleys, 0.29 eV lower). Here k is in the reciprocal axes of the conventional cell. Valleys with a barrier of under 15 meV between them count as one.", "The highest power factor is sought among the dopings of 10¹⁷ to 10²¹ per cm³ that give the coefficient the carriers' own sign, and leave the Fermi level within 0.5 eV of the gap. At 600 and 900 K it is still rising at one of those limits.", "The remaining notes are on the crystal's structure and ground state.", "Another structure of this formula, one from the Materials Project in space group P2_1, lies 24 meV per atom below the crystal."]}, "run_times": {"this_property": ["r²SCAN+SOC single point with band energies, 8 runs (16 atoms, 72 k-points): from 6 s (bands at 7 k-points) to 67 s (bands at 96 k-points) on 16 vCPUs, summing to 3.2 min.", "Gaussian-process model of a hybrid's correction to the bands, 3 runs: 2 to 3 s each on 4 vCPUs (AMD EPYC), summing to 8 s.", "HSE06+SOC single point with band energies, 2 runs (16 atoms, 30 k-points, light settings): 2.4 min (bands at 12 k-points) and 2.5 min (bands at 18 k-points) on 16 vCPUs (Intel Xeon).", "BoltzTraP2, band interpolation and Boltzmann transport (16 atoms, 16 bands, 406 irreducible k-points): 9 s on 4 vCPUs (AMD EPYC).", "BoltzTraP2, band interpolation and search for valleys (16 atoms, 16 bands, 406 irreducible k-points): 4 s on 4 vCPUs (AMD EPYC).", "Together these used 2.2 vCPU-hours."]}}